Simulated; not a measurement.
{"formula": "FeSi4P4", "space_group": "P1", "property": "point defect", "of": {"defect": "C on P's site", "site": ["P", "1a", 0.7637, 0.6423, 0.5646]}, "method": {"name": "r²SCAN supercell at one k-point, searched from several starting structures in PBEsol, corrected for its size, and set against HSE06's band edges", "program": "VASP 6.6.1, with our DFT code for the band edges and the permittivity, and pydefect 0.10.1 for the correction", "known_error": "Twenty-four acceptors' levels were 0.26 eV from measured ones on average, and mostly too deep; formation energies were 0.5 eV off for Schottky and Frenkel pairs, nearly all in halides, and a like calculation of neutral oxygen vacancies was 0.8 eV off."}, "notes": ["Only the nearest neighbours are listed, so longer bonds may be left out. HSE06 may make the gap of a non-magnetic compound of Fe far too wide, as it does pyrite's by over 1 eV, so levels may lie nearer one edge or both than is given. The edges' error also passes into the formation energies of charged states, and of those with a shallow or localised carrier.", "The remaining notes are on the crystal's structure and ground state.", "The gap in r²SCAN is typically 20 to 30% too narrow, by our tests."], "caution": "Some of these results are doubtful; see the notes after them.", "structure": {"cell": {"a": 4.873, "b": 5.545, "c": 6.06, "alpha": 85.34, "beta": 68.37, "gamma": 70.39}, "sites": [["Fe", "1a", 0, 0, 0], ["Si", "1a", 0.2385, 0.3382, 0.431], ["Si", "1a", 0.3458, 0.5999, 0.8853], ["Si", "1a", 0.681, 0.7771, 0.2165], ["Si", "1a", 0.8473, 0.9715, 0.6973], ["P", "1a", 0.1568, 0.0112, 0.3092], ["P", "1a", 0.3296, 0.2194, 0.7686], ["P", "1a", 0.6341, 0.3998, 0.1177], ["P", "1a", 0.7637, 0.6423, 0.5646]], "relaxed_in": "r²SCAN", "starting_structure": "a calculated one from the Materials Project"}, "values": {"host_band_gap_eV": 1.87, "stable_charges": [0, -1], "further_charges_may_be_stable": true, "transition_levels": [{"charges": "0/-1", "above_valence_band_eV": null, "below_conduction_band_eV": null}], "formation_energy_with_fermi_level_at_valence_band_top_eV": {"+1": 2.36, "0": null, "-1": 2.44}, "formation_energy_with_fermi_level_in_mid_gap_eV": 1.5, "growth_for_these_energies": {"favours_the_defect": "most", "chemical_potentials_from_elements_at_0_K_eV": {"C": -0.49, "P": -0.33}, "in_equilibrium_with": ["solid FeP₂ from the Materials Project", "solid FeSi₂ from the Materials Project", "solid SiC from the Materials Project"]}}, "ground_state": {"method": "r²SCAN", "program": "our DFT code", "energy_above_hull_meV_per_atom": 0, "magnetic_order": "none"}, "notes_on_the_results": {"notes": ["Charges from +1 to −1 were calculated, in a supercell of 63 atoms whose images lie 9.5 Å apart. There, at one mean-value k-point, away from Γ, VASP relaxed twelve defect structures with PBEsol, and then, with r²SCAN, the best at each charge that the defect held. A relaxation stops, often at its first step in the second functional, once it is predicted to gain under 4 meV more in the first or 8 meV in the second, and that gain is counted. One that runs out of steps may have up to 50 meV left. The size correction (after Kumagai and Oba) uses a static permittivity of 16.7 to 20.0 by axis. Of three sites it is on the one that is lowest at a charge of −1, by 1.07 and 1.19 eV in PBEsol. Its other charges were started only there, and on another site its levels may differ. Of the four sites that P has, only three were calculated.", "Aligned by the mean electrostatic potential, HSE06's valence-band top lies 0.57 eV below r²SCAN's, and its conduction-band bottom 0.01 eV above r²SCAN's, whose gap is 1.29 eV with the supercell's settings. Unless it is said below, a deep level stays put while those edges move, so its depth changes by that edge's shift.", "The level (0/−1) isn't settled: at a charge of 0, no state was found that holds its hole, but with a calculated band mass of 4.9 free-electron masses that would be bound too tightly for a hydrogen-like model. Whatever that state's energy, the charges +1 and −1 cross 0.04 eV above the valence-band top and 1.83 eV below the conduction-band bottom, so the acceptor level is at least that deep. It isn't known whether the defect can turn positive.", "At a charge of −1, it has 4 Si at 1.92 to 2.00 Å, where P had 4 Si at 2.25 to 2.31 Å.", "At a charge of +1 it or the atoms near it can rearrange, but the best such structure that was found misses being stable by 0.05 eV where it comes nearest: it has 3 Si at 1.88 to 2.02 Å and 1 P at 1.97 Å, where P had 4 Si at 2.25 to 2.31 Å (of which 1 Si is now 3.56 Å away), and lies 1.1 Å off the site.", "These further numbers aren't settled. With a calculated band mass of 4.9 free-electron masses, a hydrogen-like model would bind the hole at a charge of 0 by roughly 0.21 eV, though it doesn't hold for so tight an orbit.", "These numbers aren't settled, and are only for information. With the Fermi level at the valence-band top, the formation energy came out at 2.31 eV or less at a charge of 0. A bound isn't a run's energy, but that of the next charge with a weakly bound carrier added."]}, "run_times": {"this_property": ["Our DFT code, r²SCAN single point (9 atoms, 75 k-points): 10 s on 4 vCPUs (Intel Xeon 6975P-C).", "Our DFT code, HSE06 single point with band energies (9 atoms, 120 k-points, bands at 8 k-points): 3.6 min on 16 vCPUs (AMD EPYC).", "Our DFT code, r²SCAN single point with band energies (9 atoms, 150 k-points, bands at 4 k-points): 14 s on 4 vCPUs (Intel Xeon 6975P-C).", "Our DFT code, r²SCAN DFPT Γ-point phonons, permittivity and Born charges with their ground state (9 atoms, 120 k-points, further k-points of its own for the field's response): 60 s on 16 vCPUs (AMD EPYC).", "pydefect, finite-size charge corrections, 11 runs: 1 to 2 s each on 4 vCPUs (AMD EPYC), summing to 13 s.", "Its runs, timed or not, include those on the perfect crystal, and any on an element, but not those behind its hull of competing phases."]}}